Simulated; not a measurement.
{"formula": "La6TcCl10", "space_group": "P1", "property": "relaxed structure and formation energy", "method": {"name": "r²SCAN+rVV10", "program": "dft", "known_error": "On compounds with a large volume per atom in our tests, it missed measured formation enthalpies by 0.06 eV per atom and volumes by 1.7% on average. Its competing phases and elements may have used any of our builds. Put on one zero, their energies agreed within 0.13 meV per atom in nine of ten, but about one magnetic run in fifty ended in another state."}, "notes": ["A learned potential took the relaxation's first steps, and DFT finished it. No distortion of lower symmetry was looked for, except any that an order of spins or orbitals brings, so the crystal may be unstable against one.", "In our tests the cohesive energies of 22 transition metals missed by 0.4 eV per atom on average, and a compound carries its elements' errors in proportion.", "The density takes Tc's mass number as 98.", "A label such as La1 counts that element's sites, in the structure's order.", "The formation energy is relative to double hcp La, hcp Tc and Cl₂ molecules.", "Our list of phases has no other structure of this formula, so none was compared.", "Technetium has no stable isotope, so this crystal is radioactive.", "Its gap is called direct or indirect in the zone of the magnetic cell, which is twice as large as the crystal's primitive cell and folds its bands.", "r²SCAN+rVV10 can choose the wrong magnetic order, or give one to a crystal that really has none."], "caution": "Some of these results are doubtful; see the notes after them.", "values": {"formation_energy_eV_per_atom": -2.276, "energy_above_hull_meV_per_atom": 2, "cohesive_energy_eV_per_atom": 4.93, "band_gap_eV": 0.36, "gap_is_direct": false, "least_direct_gap_eV": 0.38, "density_g_per_cm3": 4.29, "volume_Å3_per_atom": 29.28, "magnetic_order": "antiferromagnetic", "kind_of_order_is_decided_in_this_method": true, "net_moment_μB_per_formula_unit": 0.0, "dimensions_of_bonding": 3, "is_polar": true, "nearest_neighbours_Å": {"La–Tc": 2.39, "La–Cl": 2.85}, "neighbours": {"La1, La5 and La6": "1 Tc at 2.82 to 3.09 Å and 6 Cl at 2.85 to 3.16 Å", "La2": "5 Cl at 2.87 to 2.98 Å, 1 Tc at 2.90 Å and 3 La (1 at 3.89, 1 at 3.93 and 1 at 4.00 Å)", "La3": "1 Tc at 2.39 Å and 5 Cl at 2.94 to 3.03 Å", "La4": "1 Tc at 2.82 Å, 6 Cl at 2.89 to 3.16 Å and 2 La at 3.84 and 3.89 Å", "Tc": "6 La (1 at 2.39 and 5 at 2.82 to 3.09 Å) [octahedron, uneven bonds, angles 84 to 96°]", "Cl1, Cl4, Cl5 and Cl10": "3 La at 2.85 to 3.04 Å", "Cl2 and Cl3": "3 La at 2.88 to 3.16 Å", "Cl6, Cl7, Cl8 and Cl9": "4 La at 2.92 to 3.11 Å"}, "shortest_distances_of_other_pairs_Å": {"La–La": 3.79}, "lowest_mixture_of_other_formulas": [{"formula": "LaCl3", "space_group": "P6_3/m", "share_of_atoms": 0.529, "formation_energy_eV_per_atom": -2.871, "structure_is_from": "the Materials Project"}, {"formula": "LaCl", "space_group": "P6_3/mmc", "share_of_atoms": 0.324, "formation_energy_eV_per_atom": -1.954, "structure_is_by_analogy": true}, {"formula": "La2Tc2Cl", "space_group": "P6_3/mmc", "share_of_atoms": 0.147, "formation_energy_eV_per_atom": -0.857, "structure_is_by_analogy": true}], "energy_above_that_mixture_meV_per_atom": 2}, "structure": {"cell": {"a": 7.553, "b": 8.935, "c": 8.926, "alpha": 110.16, "beta": 111.72, "gamma": 98.69}, "sites": [["La", "1a", 0, 0, 0], ["La", "1a", 0.1343, 0.3703, 0.8788], ["La", "1a", 0.3036, 0.8009, 0.7824], ["La", "1a", 0.4417, 0.156, 0.6563], ["La", "1a", 0.5873, 0.2747, 0.2004], ["La", "1a", 0.858, 0.8776, 0.4566], ["Tc", "1a", 0.2279, 0.0587, 0.8255], ["Cl", "1a", -0.0141, 0.6574, 0.86], ["Cl", "1a", 0.1422, 0.8858, 0.3106], ["Cl", "1a", 0.3042, 0.2697, 0.3445], ["Cl", "1a", 0.4322, 0.4971, 0.787], ["Cl", "1a", 0.4753, 0.577, 0.2217], ["Cl", "1a", 0.6106, 0.8716, 0.656], ["Cl", "1a", 0.6791, 0.9524, 0.1282], ["Cl", "1a", 0.7708, 0.2055, 0.535], ["Cl", "1a", 0.8346, 0.2884, 1.0002], ["Cl", "1a", 0.9622, 0.5758, 0.4312]], "relaxed_in": "r²SCAN+rVV10", "before_relaxation": {"source": "a guess, made by putting other elements into another crystal's structure, and relaxing or resizing it with learned potentials", "space_group": "P1", "cell": {"a": 7.581, "b": 8.996, "c": 9.036, "alpha": 110.37, "beta": 112.1, "gamma": 98.59}, "sites": [["La", "1a", 0, 0, 0], ["La", "1a", 0.1313, 0.3607, 0.8777], ["La", "1a", 0.3033, 0.7932, 0.7796], ["La", "1a", 0.4355, 0.149, 0.6534], ["La", "1a", 0.5871, 0.2702, 0.1977], ["La", "1a", 0.8531, 0.8768, 0.4585], ["Tc", "1a", 0.2213, 0.0627, 0.8261], ["Cl", "1a", 0.0018, 0.6578, 0.8709], ["Cl", "1a", 0.1338, 0.8833, 0.3123], ["Cl", "1a", 0.3051, 0.2681, 0.3409], ["Cl", "1a", 0.4163, 0.4872, 0.7732], ["Cl", "1a", 0.4837, 0.5772, 0.2149], ["Cl", "1a", 0.6086, 0.8648, 0.6572], ["Cl", "1a", 0.6823, 0.9494, 0.1265], ["Cl", "1a", 0.7584, 0.1988, 0.5315], ["Cl", "1a", 0.8269, 0.2852, 0.995], ["Cl", "1a", 0.9571, 0.5696, 0.4342]]}}, "notes_on_the_results": {"notes": ["The hull is built from a list of measured and predicted phases of these elements, in the same method. Most of those were relaxed by a learned potential and then loosely by DFT, which in a few left the potential's cell as it was. Unlike the crystal, the competing phases and elements weren't searched for opposed orders of spins that no one atom holds, which could lower some of them.", "Through their 6 Cl, La1 and La4 each share edges with 5 La, and corners with 5 La (La–Cl–La 79 to 159°). Through their 5 Cl, La2 and La3 each share edges with 2 La, and corners with 8 La (La–Cl–La 79 to 168°). Through their 6 Cl, La5 and La6 each share edges with 4 La, and corners with 7 La (La–Cl–La 84 to 168°). That count leaves out Tc.", "Each spin is spread over several atoms or lies between them. The spin density's absolute value adds up to 1.21 μB per formula unit, and the moments within atomic spheres, without their signs, to 0.38. The state that counts as parallel spins has a net moment of 1.00 μB per formula unit, though part of that state's own spin density is opposed, so that its absolute value adds up to 1.33.", "In r²SCAN+rVV10, a gap as narrow as this crystal's is often half the real one, or less."]}, "run_times": {"relaxation_and_ground_state": ["The learned potential PET-MAD, first guess at the structure, which DFT may not use (17 atoms): 15 s on 4 vCPUs (Intel Xeon).", "r²SCAN+rVV10 single point, 20 runs: from 10 s (17 atoms, 36 k-points, spin-polarised, light settings) to 76 s (17 atoms, 96 k-points, spin-polarised) on 16 vCPUs, summing to 12 min.", "r²SCAN+rVV10 relaxation, 3 runs (17 atoms): from 25 s (96 k-points, 4 steps) to 89 s (48 k-points, spin-polarised, 10 steps) on 16 vCPUs, summing to 3.2 min.", "r²SCAN+rVV10 single point, 23 runs (spin-polarised, light settings): from 29 s (17 atoms, 12 k-points) to 3.2 min (34 atoms, 6 k-points) on 4 vCPUs (Intel Xeon), summing to 45 min.", "r²SCAN+rVV10 single point, 7 runs (34 atoms, 48 k-points, spin-polarised): 70 s to 5.7 min each on 16 vCPUs (Intel Xeon), summing to 16 min.", "r²SCAN+rVV10 single point with band energies, 2 runs (34 atoms, 48 k-points, spin-polarised): 3.9 min (bands at 59 k-points) and 4.7 min (bands at 94 k-points) on 16 vCPUs (Intel Xeon).", "Together these used 14 vCPU-hours."]}}